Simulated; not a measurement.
{"series": "X• + H₂ → X–H + H (X is the site's own atom), at the dangling bond that H121 leaves in a stack of SiO₂ on Si(110), and in stacks of the same bonding, by the channel's share of Ge", "what_changes": "the channel's share of Ge", "about": "These values are gathered from the members' own records, and the series may have further members that aren't given here. A pair of members is compared in the methods that have both. The methods disagree on it if two put it in opposite orders, each by more than any stated margin, and it's otherwise too close to tell if one is within that margin. Signs are counted likewise. A percentage is null where the mean size is within the margin. Agreement between methods doesn't show that they're right.", "quantities": [{"quantity": "the barrier from the start, in eV", "methods_and_checks": ["Plane-wave PAW DFT, with waves that fade out about a cutoff of 510 eV and end at 561, the one k-point (¼, ¼, ¼) and 0.01 eV of Gaussian smearing. A learned potential proposed each route, and r²SCAN and HSE06 each relaxed its ends and its elastic band, unless a member's note says otherwise. The other hybrids are single points on HSE06's path, and the other functionals on r²SCAN's. Each member has its own lowest route, so the partner atoms can differ, as well as what the series changes. A route has a start and an end. Each is this route's own local minimum, with the reactants or the products side by side, and their lowest form can lie well under it. A site alone was relaxed once from the clean stack's structure, with no search for lower forms. Against 10 measured activation energies of H₂'s reaction with dangling bonds and of the H's loss, with zero-point terms, HSE06 was 0.35 eV off on average (16% of their size). That missed our marks, but beat predicting no change between like cases. The others' mean misses were: HISS 0.36 eV (17%), r²SCAN 0.39 eV (18%). At the Si and Ge of a channel, its barriers counted from H₂ in the gas were on average 0.33 eV too low (21%), and its energies to free an H atom 0.48 eV too high (18%). Some of the measured barriers count from H₂ dissolved in the oxide, which could move that first error by 0.1 eV (6%) either way. Those are all in Si, SiGe, SiC or SiO₂, and no other material's, passivant's or step's energy was checked."], "members": [{"member": "0%: a dangling bond on Si, backed by three Si (a centre of the Pb family), with Si", "note": "In HSE06 and r²SCAN the H that is given off ends bonded to Si112, and not as a free atom.", "HSE06": 0.97, "HISS": 0.94, "LC-ωPBE": 0.87, "r²SCAN": 0.98, "r²SCAN+rVV10": 0.97, "RPBE": 1.08}, {"member": "25%: a dangling bond on Si, backed by three Si (a centre of the Pb family), with Si₀.₇₅Ge₀.₂₅", "note": "In HSE06 and r²SCAN the H that is given off ends bonded to Si109, and not as a free atom. In r²SCAN another route's start, with the reactants placed otherwise, lies 0.21 eV under this one's, so the barrier from there is that much higher. In r²SCAN another route's end, with the products placed otherwise, lies 0.31 eV under this one's, so the barrier from there is that much higher.", "HSE06": 0.89, "HISS": 1.08, "LC-ωPBE": 1.18, "r²SCAN": 0.82, "r²SCAN+rVV10": 0.82, "RPBE": 0.72}], "agreement": {"margin": 0.05, "all methods": {"on_each_member's_sign": {"agree": 2, "disagree": 0}, "on_each_pair's_order": {"agree": 0, "disagree": 1}}, "HISS against HSE06": {"on_each_member's_sign": {"agree": 2, "disagree": 0}, "on_each_pair's_order": {"agree": 0, "disagree": 1}, "mean_difference": 0.08, "mean_absolute_difference_as_percent_of_the_mean_size": 11.8, "mean_absolute_difference_in_changes_between_members_as_percent_of_their_mean_size": 275.0}, "LC-ωPBE against HSE06": {"on_each_member's_sign": {"agree": 2, "disagree": 0}, "on_each_pair's_order": {"agree": 0, "disagree": 1}, "mean_difference": 0.095, "mean_absolute_difference_as_percent_of_the_mean_size": 21.0, "mean_absolute_difference_in_changes_between_members_as_percent_of_their_mean_size": 487.5}, "r²SCAN against HSE06": {"on_each_member's_sign": {"agree": 2, "disagree": 0}, "on_each_pair's_order": {"agree": 1, "disagree": 0}, "mean_difference": -0.03, "mean_absolute_difference_as_percent_of_the_mean_size": 4.3, "mean_absolute_difference_in_changes_between_members_as_percent_of_their_mean_size": 100.0}, "r²SCAN+rVV10 against HSE06": {"on_each_member's_sign": {"agree": 2, "disagree": 0}, "on_each_pair's_order": {"agree": 1, "disagree": 0}, "mean_difference": -0.035, "mean_absolute_difference_as_percent_of_the_mean_size": 3.8, "mean_absolute_difference_in_changes_between_members_as_percent_of_their_mean_size": 87.5}, "RPBE against HSE06": {"on_each_member's_sign": {"agree": 2, "disagree": 0}, "on_each_pair's_order": {"agree": 1, "disagree": 0}, "mean_difference": -0.03, "mean_absolute_difference_as_percent_of_the_mean_size": 15.1, "mean_absolute_difference_in_changes_between_members_as_percent_of_their_mean_size": 350.0}}}, {"quantity": "the reverse barrier, in eV", "methods_and_checks": ["Plane-wave PAW DFT, with waves that fade out about a cutoff of 510 eV and end at 561, the one k-point (¼, ¼, ¼) and 0.01 eV of Gaussian smearing. A learned potential proposed each route, and r²SCAN and HSE06 each relaxed its ends and its elastic band, unless a member's note says otherwise. The other hybrids are single points on HSE06's path, and the other functionals on r²SCAN's. Each member has its own lowest route, so the partner atoms can differ, as well as what the series changes. A route has a start and an end. Each is this route's own local minimum, with the reactants or the products side by side, and their lowest form can lie well under it. A site alone was relaxed once from the clean stack's structure, with no search for lower forms. Against 10 measured activation energies of H₂'s reaction with dangling bonds and of the H's loss, with zero-point terms, HSE06 was 0.35 eV off on average (16% of their size). That missed our marks, but beat predicting no change between like cases. The others' mean misses were: HISS 0.36 eV (17%), r²SCAN 0.39 eV (18%). At the Si and Ge of a channel, its barriers counted from H₂ in the gas were on average 0.33 eV too low (21%), and its energies to free an H atom 0.48 eV too high (18%). Some of the measured barriers count from H₂ dissolved in the oxide, which could move that first error by 0.1 eV (6%) either way. Those are all in Si, SiGe, SiC or SiO₂, and no other material's, passivant's or step's energy was checked."], "members": [{"member": "0%: a dangling bond on Si, backed by three Si (a centre of the Pb family), with Si", "note": "In HSE06 and r²SCAN the H that is given off ends bonded to Si112, and not as a free atom.", "HSE06": 0.88, "HISS": 0.82, "LC-ωPBE": 0.83, "r²SCAN": 0.88, "r²SCAN+rVV10": 0.86, "RPBE": 0.97}, {"member": "25%: a dangling bond on Si, backed by three Si (a centre of the Pb family), with Si₀.₇₅Ge₀.₂₅", "note": "In HSE06 and r²SCAN the H that is given off ends bonded to Si109, and not as a free atom. In r²SCAN another route's start, with the reactants placed otherwise, lies 0.21 eV under this one's, so the barrier from there is that much higher. In r²SCAN another route's end, with the products placed otherwise, lies 0.31 eV under this one's, so the barrier from there is that much higher.", "HSE06": 0.74, "HISS": 0.92, "LC-ωPBE": 1.09, "r²SCAN": 0.66, "r²SCAN+rVV10": 0.65, "RPBE": 0.54}], "agreement": {"margin": 0.05, "all methods": {"on_each_member's_sign": {"agree": 2, "disagree": 0}, "on_each_pair's_order": {"agree": 0, "disagree": 1}}, "HISS against HSE06": {"on_each_member's_sign": {"agree": 2, "disagree": 0}, "on_each_pair's_order": {"agree": 0, "disagree": 1}, "mean_difference": 0.06, "mean_absolute_difference_as_percent_of_the_mean_size": 14.8, "mean_absolute_difference_in_changes_between_members_as_percent_of_their_mean_size": 171.4}, "LC-ωPBE against HSE06": {"on_each_member's_sign": {"agree": 2, "disagree": 0}, "on_each_pair's_order": {"agree": 0, "disagree": 1}, "mean_difference": 0.15, "mean_absolute_difference_as_percent_of_the_mean_size": 24.7, "mean_absolute_difference_in_changes_between_members_as_percent_of_their_mean_size": 285.7}, "r²SCAN against HSE06": {"on_each_member's_sign": {"agree": 2, "disagree": 0}, "on_each_pair's_order": {"agree": 1, "disagree": 0}, "mean_difference": -0.04, "mean_absolute_difference_as_percent_of_the_mean_size": 4.9, "mean_absolute_difference_in_changes_between_members_as_percent_of_their_mean_size": 57.1}, "r²SCAN+rVV10 against HSE06": {"on_each_member's_sign": {"agree": 2, "disagree": 0}, "on_each_pair's_order": {"agree": 1, "disagree": 0}, "mean_difference": -0.055, "mean_absolute_difference_as_percent_of_the_mean_size": 6.8, "mean_absolute_difference_in_changes_between_members_as_percent_of_their_mean_size": 50.0}, "RPBE against HSE06": {"on_each_member's_sign": {"agree": 2, "disagree": 0}, "on_each_pair's_order": {"agree": 1, "disagree": 0}, "mean_difference": -0.055, "mean_absolute_difference_as_percent_of_the_mean_size": 17.9, "mean_absolute_difference_in_changes_between_members_as_percent_of_their_mean_size": 207.1}}}, {"quantity": "the reaction energy, in eV", "methods_and_checks": ["Plane-wave PAW DFT, with waves that fade out about a cutoff of 510 eV and end at 561, the one k-point (¼, ¼, ¼) and 0.01 eV of Gaussian smearing. A learned potential proposed each route, and r²SCAN and HSE06 each relaxed its ends and its elastic band, unless a member's note says otherwise. The other hybrids are single points on HSE06's path, and the other functionals on r²SCAN's. Each member has its own lowest route, so the partner atoms can differ, as well as what the series changes. A route has a start and an end. Each is this route's own local minimum, with the reactants or the products side by side, and their lowest form can lie well under it. A site alone was relaxed once from the clean stack's structure, with no search for lower forms. Against 10 measured activation energies of H₂'s reaction with dangling bonds and of the H's loss, with zero-point terms, HSE06 was 0.35 eV off on average (16% of their size). That missed our marks, but beat predicting no change between like cases. The others' mean misses were: HISS 0.36 eV (17%), r²SCAN 0.39 eV (18%). At the Si and Ge of a channel, its barriers counted from H₂ in the gas were on average 0.33 eV too low (21%), and its energies to free an H atom 0.48 eV too high (18%). Some of the measured barriers count from H₂ dissolved in the oxide, which could move that first error by 0.1 eV (6%) either way. Those are all in Si, SiGe, SiC or SiO₂, and no other material's, passivant's or step's energy was checked."], "members": [{"member": "0%: a dangling bond on Si, backed by three Si (a centre of the Pb family), with Si", "note": "In HSE06 and r²SCAN the H that is given off ends bonded to Si112, and not as a free atom.", "HSE06": 0.1, "HISS": 0.12, "LC-ωPBE": 0.04, "r²SCAN": 0.1, "r²SCAN+rVV10": 0.1, "RPBE": 0.12}, {"member": "25%: a dangling bond on Si, backed by three Si (a centre of the Pb family), with Si₀.₇₅Ge₀.₂₅", "note": "In HSE06 and r²SCAN the H that is given off ends bonded to Si109, and not as a free atom. In r²SCAN another route's start, with the reactants placed otherwise, lies 0.21 eV under this one's, so the barrier from there is that much higher. In r²SCAN another route's end, with the products placed otherwise, lies 0.31 eV under this one's, so the barrier from there is that much higher.", "HSE06": 0.15, "HISS": 0.16, "LC-ωPBE": 0.09, "r²SCAN": 0.16, "r²SCAN+rVV10": 0.17, "RPBE": 0.18}], "agreement": {"margin": 0.05, "all methods": {"on_each_member's_sign": {"agree": 1, "disagree": 0, "too_close_to_tell": 1}, "on_each_pair's_order": {"agree": 0, "disagree": 0, "too_close_to_tell": 1}}, "HISS against HSE06": {"on_each_member's_sign": {"agree": 2, "disagree": 0}, "on_each_pair's_order": {"agree": 0, "disagree": 0, "too_close_to_tell": 1}, "mean_difference": 0.015, "mean_absolute_difference_as_percent_of_the_mean_size": 12.0, "mean_absolute_difference_in_changes_between_members_as_percent_of_their_mean_size": null}, "LC-ωPBE against HSE06": {"on_each_member's_sign": {"agree": 1, "disagree": 0, "too_close_to_tell": 1}, "on_each_pair's_order": {"agree": 0, "disagree": 0, "too_close_to_tell": 1}, "mean_difference": -0.06, "mean_absolute_difference_as_percent_of_the_mean_size": 48.0, "mean_absolute_difference_in_changes_between_members_as_percent_of_their_mean_size": null}, "r²SCAN against HSE06": {"on_each_member's_sign": {"agree": 2, "disagree": 0}, "on_each_pair's_order": {"agree": 0, "disagree": 0, "too_close_to_tell": 1}, "mean_difference": 0.005, "mean_absolute_difference_as_percent_of_the_mean_size": 4.0, "mean_absolute_difference_in_changes_between_members_as_percent_of_their_mean_size": null}, "r²SCAN+rVV10 against HSE06": {"on_each_member's_sign": {"agree": 2, "disagree": 0}, "on_each_pair's_order": {"agree": 0, "disagree": 0, "too_close_to_tell": 1}, "mean_difference": 0.01, "mean_absolute_difference_as_percent_of_the_mean_size": 8.0, "mean_absolute_difference_in_changes_between_members_as_percent_of_their_mean_size": null}, "RPBE against HSE06": {"on_each_member's_sign": {"agree": 2, "disagree": 0}, "on_each_pair's_order": {"agree": 0, "disagree": 0, "too_close_to_tell": 1}, "mean_difference": 0.025, "mean_absolute_difference_as_percent_of_the_mean_size": 20.0, "mean_absolute_difference_in_changes_between_members_as_percent_of_their_mean_size": null}}}, {"quantity": "the top's height over the separated reactants, with the site neutral, any molecule in the gas and any carrier at the band edge of the material that each member names, in eV", "methods_and_checks": ["Plane-wave PAW DFT, with waves that fade out about a cutoff of 510 eV and end at 561, the one k-point (¼, ¼, ¼) and 0.01 eV of Gaussian smearing. A learned potential proposed each route, and r²SCAN and HSE06 each relaxed its ends and its elastic band, unless a member's note says otherwise. The other hybrids are single points on HSE06's path, and the other functionals on r²SCAN's. Each member has its own lowest route, so the partner atoms can differ, as well as what the series changes. A route has a start and an end. Each is this route's own local minimum, with the reactants or the products side by side, and their lowest form can lie well under it. A site alone was relaxed once from the clean stack's structure, with no search for lower forms. Against 10 measured activation energies of H₂'s reaction with dangling bonds and of the H's loss, with zero-point terms, HSE06 was 0.35 eV off on average (16% of their size). That missed our marks, but beat predicting no change between like cases. The others' mean misses were: HISS 0.36 eV (17%), r²SCAN 0.39 eV (18%). At the Si and Ge of a channel, its barriers counted from H₂ in the gas were on average 0.33 eV too low (21%), and its energies to free an H atom 0.48 eV too high (18%). Some of the measured barriers count from H₂ dissolved in the oxide, which could move that first error by 0.1 eV (6%) either way. Those are all in Si, SiGe, SiC or SiO₂, and no other material's, passivant's or step's energy was checked."], "members": [{"member": "0%: a dangling bond on Si, backed by three Si (a centre of the Pb family), with Si", "note": "In HSE06 and r²SCAN the H that is given off ends bonded to Si112, and not as a free atom.", "HSE06": 1.28, "HISS": 1.21, "LC-ωPBE": 1.2, "r²SCAN": 1.22, "r²SCAN+rVV10": 1.11, "RPBE": 1.61}, {"member": "25%: a dangling bond on Si, backed by three Si (a centre of the Pb family), with Si₀.₇₅Ge₀.₂₅", "note": "In HSE06 and r²SCAN the H that is given off ends bonded to Si109, and not as a free atom. In r²SCAN another route's start, with the reactants placed otherwise, lies 0.21 eV under this one's, so the barrier from there is that much higher. In r²SCAN another route's end, with the products placed otherwise, lies 0.31 eV under this one's, so the barrier from there is that much higher.", "HSE06": 1.19, "HISS": 1.35, "LC-ωPBE": 1.5, "r²SCAN": 1.06, "r²SCAN+rVV10": 0.96, "RPBE": 1.24}], "agreement": {"margin": 0.05, "all methods": {"on_each_member's_sign": {"agree": 2, "disagree": 0}, "on_each_pair's_order": {"agree": 0, "disagree": 1}}, "HISS against HSE06": {"on_each_member's_sign": {"agree": 2, "disagree": 0}, "on_each_pair's_order": {"agree": 0, "disagree": 1}, "mean_difference": 0.045, "mean_absolute_difference_as_percent_of_the_mean_size": 9.3, "mean_absolute_difference_in_changes_between_members_as_percent_of_their_mean_size": 255.6}, "LC-ωPBE against HSE06": {"on_each_member's_sign": {"agree": 2, "disagree": 0}, "on_each_pair's_order": {"agree": 0, "disagree": 1}, "mean_difference": 0.115, "mean_absolute_difference_as_percent_of_the_mean_size": 15.8, "mean_absolute_difference_in_changes_between_members_as_percent_of_their_mean_size": 433.3}, "r²SCAN against HSE06": {"on_each_member's_sign": {"agree": 2, "disagree": 0}, "on_each_pair's_order": {"agree": 1, "disagree": 0}, "mean_difference": -0.095, "mean_absolute_difference_as_percent_of_the_mean_size": 7.7, "mean_absolute_difference_in_changes_between_members_as_percent_of_their_mean_size": 77.8}, "r²SCAN+rVV10 against HSE06": {"on_each_member's_sign": {"agree": 2, "disagree": 0}, "on_each_pair's_order": {"agree": 1, "disagree": 0}, "mean_difference": -0.2, "mean_absolute_difference_as_percent_of_the_mean_size": 16.2, "mean_absolute_difference_in_changes_between_members_as_percent_of_their_mean_size": 66.7}, "RPBE against HSE06": {"on_each_member's_sign": {"agree": 2, "disagree": 0}, "on_each_pair's_order": {"agree": 1, "disagree": 0}, "mean_difference": 0.19, "mean_absolute_difference_as_percent_of_the_mean_size": 15.4, "mean_absolute_difference_in_changes_between_members_as_percent_of_their_mean_size": 311.1}}}, {"quantity": "the reaction energy between the separated reactants and products, in eV", "methods_and_checks": ["Plane-wave PAW DFT, with waves that fade out about a cutoff of 510 eV and end at 561, the one k-point (¼, ¼, ¼) and 0.01 eV of Gaussian smearing. A learned potential proposed each route, and r²SCAN and HSE06 each relaxed its ends and its elastic band, unless a member's note says otherwise. The other hybrids are single points on HSE06's path, and the other functionals on r²SCAN's. Each member has its own lowest route, so the partner atoms can differ, as well as what the series changes. A route has a start and an end. Each is this route's own local minimum, with the reactants or the products side by side, and their lowest form can lie well under it. A site alone was relaxed once from the clean stack's structure, with no search for lower forms. Against 10 measured activation energies of H₂'s reaction with dangling bonds and of the H's loss, with zero-point terms, HSE06 was 0.35 eV off on average (16% of their size). That missed our marks, but beat predicting no change between like cases. The others' mean misses were: HISS 0.36 eV (17%), r²SCAN 0.39 eV (18%). At the Si and Ge of a channel, its barriers counted from H₂ in the gas were on average 0.33 eV too low (21%), and its energies to free an H atom 0.48 eV too high (18%). Some of the measured barriers count from H₂ dissolved in the oxide, which could move that first error by 0.1 eV (6%) either way. Those are all in Si, SiGe, SiC or SiO₂, and no other material's, passivant's or step's energy was checked."], "members": [{"member": "0%: a dangling bond on Si, backed by three Si (a centre of the Pb family), with Si", "note": "In HSE06 and r²SCAN the H that is given off ends bonded to Si112, and not as a free atom.", "HSE06": 1.09, "HISS": 1.03, "LC-ωPBE": 0.96, "r²SCAN": 1.22, "r²SCAN+rVV10": 1.19, "RPBE": 1.3}, {"member": "25%: a dangling bond on Si, backed by three Si (a centre of the Pb family), with Si₀.₇₅Ge₀.₂₅", "note": "In HSE06 and r²SCAN the H that is given off ends bonded to Si109, and not as a free atom. In r²SCAN another route's start, with the reactants placed otherwise, lies 0.21 eV under this one's, so the barrier from there is that much higher. In r²SCAN another route's end, with the products placed otherwise, lies 0.31 eV under this one's, so the barrier from there is that much higher.", "HSE06": 1.1, "HISS": 1.03, "LC-ωPBE": 0.96, "r²SCAN": 1.23, "r²SCAN+rVV10": 1.2, "RPBE": 1.31}], "agreement": {"margin": 0.05, "all methods": {"on_each_member's_sign": {"agree": 2, "disagree": 0}, "on_each_pair's_order": {"agree": 0, "disagree": 0, "too_close_to_tell": 1}}, "HISS against HSE06": {"on_each_member's_sign": {"agree": 2, "disagree": 0}, "on_each_pair's_order": {"agree": 0, "disagree": 0, "too_close_to_tell": 1}, "mean_difference": -0.065, "mean_absolute_difference_as_percent_of_the_mean_size": 5.9, "mean_absolute_difference_in_changes_between_members_as_percent_of_their_mean_size": null}, "LC-ωPBE against HSE06": {"on_each_member's_sign": {"agree": 2, "disagree": 0}, "on_each_pair's_order": {"agree": 0, "disagree": 0, "too_close_to_tell": 1}, "mean_difference": -0.135, "mean_absolute_difference_as_percent_of_the_mean_size": 12.3, "mean_absolute_difference_in_changes_between_members_as_percent_of_their_mean_size": null}, "r²SCAN against HSE06": {"on_each_member's_sign": {"agree": 2, "disagree": 0}, "on_each_pair's_order": {"agree": 0, "disagree": 0, "too_close_to_tell": 1}, "mean_difference": 0.13, "mean_absolute_difference_as_percent_of_the_mean_size": 11.9, "mean_absolute_difference_in_changes_between_members_as_percent_of_their_mean_size": null}, "r²SCAN+rVV10 against HSE06": {"on_each_member's_sign": {"agree": 2, "disagree": 0}, "on_each_pair's_order": {"agree": 0, "disagree": 0, "too_close_to_tell": 1}, "mean_difference": 0.1, "mean_absolute_difference_as_percent_of_the_mean_size": 9.1, "mean_absolute_difference_in_changes_between_members_as_percent_of_their_mean_size": null}, "RPBE against HSE06": {"on_each_member's_sign": {"agree": 2, "disagree": 0}, "on_each_pair's_order": {"agree": 0, "disagree": 0, "too_close_to_tell": 1}, "mean_difference": 0.21, "mean_absolute_difference_as_percent_of_the_mean_size": 19.2, "mean_absolute_difference_in_changes_between_members_as_percent_of_their_mean_size": null}}}]}